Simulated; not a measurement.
{"material": "amorphous La₀.₈Hf₀.₂O₁.₆ on 4H-SiC", "family": "amorphous insulators on GaN and silicon carbide", "design": {"channel": "4H-SiC", "host": "La", "guest": "Hf", "share": 0.2, "nitrogen": 0}, "what": "one periodic stack of partly crystallised La₀.₈Hf₀.₂O₁.₆ and 4H-SiC(0001), with two interfaces", "formula": "Hf7La28C120H24O68Si120", "method": "Quenched from the melt with the learned potential PET-MAD, and partly relaxed in r²SCAN with the channel's inner planes held. The barriers use this stack's line-up, HSE06 edges for the channel, and dielectric-dependent PBE0 edges for the vibrating glass. The channel is two mirrored halves, whose backs are capped with hydrogen and face each other across a gap.", "check_against_measurements": {"summary": "Barriers for holes were compared with 18 photoemission values from three groups, mostly of simple oxides on GaN. A change of insulator within one group's values was 0.63 eV off, against 1.03 eV for predicting no change, but among the metal oxides alone it was hardly better than predicting no change. Barriers for electrons failed the same check (1.6 eV off, no better than no change), and oxynitrides, the interface's own dipole and the other properties are unchecked.", "properties": {"barrier for holes": {"bar": "missed, with an error in a change of 0.63 eV, where 0.5 was allowed and predicting no change gives 1.03", "least_change_taken_as_resolved": "0.65 eV"}}, "failed": {"barrier for electrons": "an error in a change of 1.63 eV, against a bar of 0.50 and 1.60 for predicting no change"}}, "known_limit": "Against 12 measured cases on GaN and SiC, ten of this method's conduction edges were within about 0.8 eV, as often high as low. MgO's was about 3 eV too low, and that of an oxide of Al and Ti 1.5 eV too high. So a change in the barrier for electrons between insulators was no better than predicting none.", "caveats": ["By our own rule, a cell is partly crystallised if its cations' strongest Bragg peak is over half a perfect crystal's. Glassy ones have 0.15 to 0.4 of it, and some lie between.", "The hybrid's gaps of these glasses can miss those of real films by about 2 eV either way. Silica's is 9.9 eV against a measured 8.9 (Afanas'ev and Stesmans, 2000), and MgO's barriers on GaN are 2.3 eV for holes and 0.1 for electrons, against a measured 1.2 and 2.8 (Supardan and colleagues, 2019)."], "quench_ps": 13.8, "partly_crystallised": true, "strongest_bragg_peak_of_the_cations": 0.604, "barriers_ev": {"electrons": 0.713, "holes": 1.517}, "r2scan_gap_at_one_k_point_ev": 1.622, "largest_force_left_ev_angstrom": 0.091, "structure_from_learned_potential": {"lattice_angstrom": [[9.228, 5.328, 0.0], [-9.228, 5.328, 0.0], [0.0, 0.0, 46.332]], "sites_fractional": [["Si", 0.9996, 0.4983, 0.5912], ["Si", 0.164, 0.8333, 0.5942], ["Si", 0.0012, 0.003, 0.5919], ["Si", 0.1668, 0.3346, 0.587], ["Si", 0.3281, 0.6673, 0.5917], ["Si", 0.3333, 0.1725, 0.5916], ["Si", 0.5013, 0.5014, 0.5929], ["Si", 0.6662, 0.8336, 0.5922], ["Si", 0.4994, 0.0017, 0.5947], ["Si", 0.6686, 0.3359, 0.5921], ["Si", 0.8305, 0.6669, 0.5934], ["Si", 0.8376, 0.1663, 0.5919], ["C", 0.1638, 0.6683, 0.578], ["C", 0.3325, 0.0013, 0.5798], ["C", 0.1661, 0.1667, 0.5767], ["C", 0.3358, 0.5032, 0.578], ["C", 0.4987, 0.835, 0.5791], ["C", 0.5016, 0.3358, 0.5781], ["C", 0.666, 0.6672, 0.5783], ["C", 0.8333, 0.9994, 0.5779], ["C", 0.6678, 0.1668, 0.5795], ["C", 0.8339, 0.5022, 0.5784], ["C", 0.9986, 0.8336, 0.5794], ["C", 0.999, 0.3332, 0.5766], ["Si", 0.166, 0.6676, 0.5374], ["Si", 0.3332, 0.9998, 0.5382], ["Si", 0.1664, 0.1664, 0.5365], ["Si", 0.334, 0.5006, 0.5371], ["Si", 0.4998, 0.8341, 0.5379], ["Si", 0.5006, 0.334, 0.5374], ["Si", 0.6666, 0.6666, 0.5376], ["Si", 0.8331, 0.9996, 0.5373], ["Si", 0.6664, 0.1663, 0.538], ["Si", 0.8333, 0.5008, 0.5376], ["Si", 0.9996, 0.8329, 0.538], ["Si", 0.9997, 0.3331, 0.5364], ["C", 0.1667, 0.5, 0.5237], ["C", 0.3333, 0.8333, 0.5237], ["C", 0.1667, 1.0, 0.5237], ["C", 0.3333, 0.3333, 0.5237], ["C", 0.5, 0.6667, 0.5237], ["C", 0.5, 0.1667, 0.5237], ["C", 0.6667, 0.5, 0.5237], ["C", 0.8333, 0.8333, 0.5237], ["C", 0.6667, 1.0, 0.5237], ["C", 0.8333, 0.3333, 0.5237], ["C", 0.0, 0.6667, 0.5237], ["C", 0.0, 0.1667, 0.5237], ["Si", 0.1667, 0.5, 0.4828], ["Si", 0.3333, 0.8333, 0.4828], ["Si", 0.1667, 1.0, 0.4828], ["Si", 0.3333, 0.3333, 0.4828], ["Si", 0.5, 0.6667, 0.4828], ["Si", 0.5, 0.1667, 0.4828], ["Si", 0.6667, 0.5, 0.4828], ["Si", 0.8333, 0.8333, 0.4828], ["Si", 0.6667, 1.0, 0.4828], ["Si", 0.8333, 0.3333, 0.4828], ["Si", 0.0, 0.6667, 0.4828], ["Si", 0.0, 0.1667, 0.4828], ["C", 0.1667, 0.6667, 0.4692], ["C", 0.3333, 0.0, 0.4692], ["C", 0.1667, 0.1667, 0.4692], ["C", 0.3333, 0.5, 0.4692], ["C", 0.5, 0.8333, 0.4692], ["C", 0.5, 0.3333, 0.4692], ["C", 0.6667, 0.6667, 0.4692], ["C", 0.8333, 0.0, 0.4692], ["C", 0.6667, 0.1667, 0.4692], ["C", 0.8333, 0.5, 0.4692], ["C", 0.0, 0.8333, 0.4692], ["C", 0.0, 0.3333, 0.4692], ["Si", 0.1667, 0.6667, 0.4284], ["Si", 0.3333, 0.0, 0.4284], ["Si", 0.1667, 0.1667, 0.4284], ["Si", 0.3333, 0.5, 0.4284], ["Si", 0.5, 0.8333, 0.4284], ["Si", 0.5, 0.3333, 0.4284], ["Si", 0.6667, 0.6667, 0.4284], ["Si", 0.8333, 0.0, 0.4284], ["Si", 0.6667, 0.1667, 0.4284], ["Si", 0.8333, 0.5, 0.4284], ["Si", 0.0, 0.8333, 0.4284], ["Si", 0.0, 0.3333, 0.4284], ["C", 1.0, 0.5, 0.415], ["C", 0.1667, 0.8333, 0.415], ["C", 0.0, 0.0, 0.415], ["C", 0.1667, 0.3333, 0.415], ["C", 0.3333, 0.6667, 0.415], ["C", 0.3333, 0.1667, 0.415], ["C", 0.5, 0.5, 0.415], ["C", 0.6667, 0.8333, 0.415], ["C", 0.5, 1.0, 0.415], ["C", 0.6667, 0.3333, 0.415], ["C", 0.8333, 0.6667, 0.415], ["C", 0.8333, 0.1667, 0.415], ["Si", 1.0, 0.5, 0.3741], ["Si", 0.1667, 0.8333, 0.3741], ["Si", 0.0, 0.0, 0.3741], ["Si", 0.1667, 0.3333, 0.3741], ["Si", 0.3333, 0.6667, 0.3741], ["Si", 0.3333, 0.1667, 0.3741], ["Si", 0.5, 0.5, 0.3741], ["Si", 0.6667, 0.8333, 0.3741], ["Si", 0.5, 1.0, 0.3741], ["Si", 0.6667, 0.3333, 0.3741], ["Si", 0.8333, 0.6667, 0.3741], ["Si", 0.8333, 0.1667, 0.3741], ["C", 0.1667, 0.6667, 0.3605], ["C", 0.3333, 0.0, 0.3605], ["C", 0.1667, 0.1667, 0.3605], ["C", 0.3333, 0.5, 0.3605], ["C", 0.5, 0.8333, 0.3605], ["C", 0.5, 0.3333, 0.3605], ["C", 0.6667, 0.6667, 0.3605], ["C", 0.8333, 0.0, 0.3605], ["C", 0.6667, 0.1667, 0.3605], ["C", 0.8333, 0.5, 0.3605], ["C", 0.0, 0.8333, 0.3605], ["C", 0.0, 0.3333, 0.3605], ["H", 0.1667, 0.6667, 0.3374], ["H", 0.3333, 0.0, 0.3374], ["H", 0.1667, 0.1667, 0.3374], ["H", 0.3333, 0.5, 0.3374], ["H", 0.5, 0.8333, 0.3374], ["H", 0.5, 0.3333, 0.3374], ["H", 0.6667, 0.6667, 0.3374], ["H", 0.8333, 0.0, 0.3374], ["H", 0.6667, 0.1667, 0.3374], ["H", 0.8333, 0.5, 0.3374], ["H", 0.0, 0.8333, 0.3374], ["H", 0.0, 0.3333, 0.3374], ["Si", 0.0012, 0.5023, 0.9982], ["Si", 0.1687, 0.8384, 0.9987], ["Si", 0.0001, 0.0014, 0.9994], ["Si", 0.1712, 0.3323, 0.9983], ["Si", 0.3329, 0.6635, 0.0003], ["Si", 0.3464, 0.1696, 0.0008], ["Si", 0.5002, 0.5009, 0.0008], ["Si", 0.665, 0.8315, 0.0042], ["Si", 0.4992, 0.9957, 0.9997], ["Si", 0.67, 0.3422, 0.9997], ["Si", 0.8349, 0.6725, 0.9992], ["Si", 0.8303, 0.1678, 0.9974], ["C", 0.1674, 0.6687, 0.0125], ["C", 0.3359, 0.9989, 0.0141], ["C", 0.1712, 0.1664, 0.0125], ["C", 0.3325, 0.4985, 0.0141], ["C", 0.4978, 0.8309, 0.0145], ["C", 0.5044, 0.3384, 0.0148], ["C", 0.6672, 0.666, 0.0147], ["C", 0.834, 0.0033, 0.0133], ["C", 0.6656, 0.1685, 0.0124], ["C", 0.8378, 0.5056, 0.0131], ["C", 0.0017, 0.8365, 0.0132], ["C", 0.0012, 0.333, 0.0113], ["Si", 0.1663, 0.6669, 0.0537], ["Si", 0.3336, 0.9995, 0.0544], ["Si", 0.1675, 0.1666, 0.0537], ["Si", 0.3326, 0.4992, 0.0544], ["Si", 0.4995, 0.8329, 0.0549], ["Si", 0.5008, 0.3342, 0.0547], ["Si", 0.6668, 0.6664, 0.0549], ["Si", 0.8333, 0.0007, 0.0543], ["Si", 0.6665, 0.1672, 0.0536], ["Si", 0.8344, 0.5012, 0.0539], ["Si", 0.0006, 0.8339, 0.0539], ["Si", 0.0, 0.3331, 0.0532], ["C", 0.1667, 0.5, 0.0678], ["C", 0.3333, 0.8333, 0.0678], ["C", 0.1667, 1.0, 0.0678], ["C", 0.3333, 0.3333, 0.0678], ["C", 0.5, 0.6667, 0.0678], ["C", 0.5, 0.1667, 0.0678], ["C", 0.6667, 0.5, 0.0678], ["C", 0.8333, 0.8333, 0.0678], ["C", 0.6667, 1.0, 0.0678], ["C", 0.8333, 0.3333, 0.0678], ["C", 0.0, 0.6667, 0.0678], ["C", 0.0, 0.1667, 0.0678], ["Si", 0.1667, 0.5, 0.1087], ["Si", 0.3333, 0.8333, 0.1087], ["Si", 0.1667, 1.0, 0.1087], ["Si", 0.3333, 0.3333, 0.1087], ["Si", 0.5, 0.6667, 0.1087], ["Si", 0.5, 0.1667, 0.1087], ["Si", 0.6667, 0.5, 0.1087], ["Si", 0.8333, 0.8333, 0.1087], ["Si", 0.6667, 1.0, 0.1087], ["Si", 0.8333, 0.3333, 0.1087], ["Si", 0.0, 0.6667, 0.1087], ["Si", 0.0, 0.1667, 0.1087], ["C", 0.1667, 0.6667, 0.1223], ["C", 0.3333, 0.0, 0.1223], ["C", 0.1667, 0.1667, 0.1223], ["C", 0.3333, 0.5, 0.1223], ["C", 0.5, 0.8333, 0.1223], ["C", 0.5, 0.3333, 0.1223], ["C", 0.6667, 0.6667, 0.1223], ["C", 0.8333, 0.0, 0.1223], ["C", 0.6667, 0.1667, 0.1223], ["C", 0.8333, 0.5, 0.1223], ["C", 0.0, 0.8333, 0.1223], ["C", 0.0, 0.3333, 0.1223], ["Si", 0.1667, 0.6667, 0.163], ["Si", 0.3333, 0.0, 0.163], ["Si", 0.1667, 0.1667, 0.163], ["Si", 0.3333, 0.5, 0.163], ["Si", 0.5, 0.8333, 0.163], ["Si", 0.5, 0.3333, 0.163], ["Si", 0.6667, 0.6667, 0.163], ["Si", 0.8333, 0.0, 0.163], ["Si", 0.6667, 0.1667, 0.163], ["Si", 0.8333, 0.5, 0.163], ["Si", 0.0, 0.8333, 0.163], ["Si", 0.0, 0.3333, 0.163], ["C", 1.0, 0.5, 0.1765], ["C", 0.1667, 0.8333, 0.1765], ["C", 0.0, 0.0, 0.1765], ["C", 0.1667, 0.3333, 0.1765], ["C", 0.3333, 0.6667, 0.1765], ["C", 0.3333, 0.1667, 0.1765], ["C", 0.5, 0.5, 0.1765], ["C", 0.6667, 0.8333, 0.1765], ["C", 0.5, 1.0, 0.1765], ["C", 0.6667, 0.3333, 0.1765], ["C", 0.8333, 0.6667, 0.1765], ["C", 0.8333, 0.1667, 0.1765], ["Si", 1.0, 0.5, 0.2174], ["Si", 0.1667, 0.8333, 0.2174], ["Si", 0.0, 0.0, 0.2174], ["Si", 0.1667, 0.3333, 0.2174], ["Si", 0.3333, 0.6667, 0.2174], ["Si", 0.3333, 0.1667, 0.2174], ["Si", 0.5, 0.5, 0.2174], ["Si", 0.6667, 0.8333, 0.2174], ["Si", 0.5, 1.0, 0.2174], ["Si", 0.6667, 0.3333, 0.2174], ["Si", 0.8333, 0.6667, 0.2174], ["Si", 0.8333, 0.1667, 0.2174], ["C", 0.1667, 0.6667, 0.231], ["C", 0.3333, 0.0, 0.231], ["C", 0.1667, 0.1667, 0.231], ["C", 0.3333, 0.5, 0.231], ["C", 0.5, 0.8333, 0.231], ["C", 0.5, 0.3333, 0.231], ["C", 0.6667, 0.6667, 0.231], ["C", 0.8333, 0.0, 0.231], ["C", 0.6667, 0.1667, 0.231], ["C", 0.8333, 0.5, 0.231], ["C", 0.0, 0.8333, 0.231], ["C", 0.0, 0.3333, 0.231], ["H", 0.1667, 0.6667, 0.2541], ["H", 0.3333, 0.0, 0.2541], ["H", 0.1667, 0.1667, 0.2541], ["H", 0.3333, 0.5, 0.2541], ["H", 0.5, 0.8333, 0.2541], ["H", 0.5, 0.3333, 0.2541], ["H", 0.6667, 0.6667, 0.2541], ["H", 0.8333, 0.0, 0.2541], ["H", 0.6667, 0.1667, 0.2541], ["H", 0.8333, 0.5, 0.2541], ["H", 0.0, 0.8333, 0.2541], ["H", 0.0, 0.3333, 0.2541], ["La", 0.3767, 0.5131, 0.7221], ["O", 0.5343, 0.2887, 0.6785], ["O", 0.5622, 0.4766, 0.7393], ["La", 0.7558, 0.9182, 0.9394], ["La", 0.851, 0.874, 0.6615], ["La", 0.2954, 0.0421, 0.6618], ["La", 0.6824, 0.5613, 0.9273], ["O", 0.0009, 0.48, 0.6258], ["O", 0.9566, 0.5877, 0.8392], ["O", 0.6812, 0.5509, 0.8703], ["O", 0.5402, 0.2411, 0.7791], ["O", 0.598, 0.7072, 0.8145], ["O", 0.3815, 0.0319, 0.9081], ["O", 0.7701, 0.4102, 0.9094], ["O", 0.6928, 0.953, 0.6821], ["O", 0.3754, 0.5202, 0.7724], ["La", 0.4706, 0.7481, 0.6622], ["Hf", 0.3487, 0.5024, 0.9358], ["O", 0.0007, 0.5047, 0.9628], ["O", 0.5288, 0.6741, 0.9182], ["O", 0.7031, 0.1484, 0.7225], ["La", 0.8393, 0.8916, 0.7945], ["O", 0.8231, 0.6878, 0.9648], ["La", 0.1745, 0.5584, 0.8568], ["O", 0.2018, 0.5805, 0.8083], ["Hf", 0.6819, 0.9517, 0.7266], ["La", 0.0773, 0.614, 0.6646], ["O", 0.3114, 0.6581, 0.6263], ["La", 0.1158, 0.2901, 0.6537], ["O", 0.8595, 0.1712, 0.6268], ["La", 0.957, 0.3532, 0.7285], ["O", 0.3224, 0.1881, 0.6261], ["O", 0.0564, 0.6777, 0.9043], ["O", 0.8865, 0.9043, 0.8439], ["La", 0.7033, 0.1703, 0.7983], ["O", 0.4036, 0.7647, 0.8669], ["La", 0.3041, 0.805, 0.9299], ["O", 0.2969, 0.0639, 0.7326], ["O", 0.8173, 0.6618, 0.629], ["La", 0.637, 0.7549, 0.8655], ["O", 0.3674, 0.3547, 0.9121], ["O", 0.8293, 0.6811, 0.7789], ["Hf", 0.7907, 0.446, 0.8642], ["O", 0.1924, 0.3344, 0.9631], ["La", 0.4294, 0.7616, 0.7876], ["La", 0.029, 0.8552, 0.871], ["Hf", 0.649, 0.4856, 0.6567], ["O", 0.1593, 0.8306, 0.6298], ["O", 0.3117, 0.8469, 0.6868], ["La", 0.9156, 0.1412, 0.8692], ["O", 0.9504, 0.3227, 0.6793], ["O", 0.676, 0.362, 0.9651], ["O", 0.5015, 0.0066, 0.6304], ["O", 0.6494, 0.2736, 0.8442], ["La", 0.2008, 0.1129, 0.9355], ["O", 0.6331, 0.6383, 0.6826], ["O", 0.5054, 0.5023, 0.6282], ["O", 0.827, 0.8174, 0.9036], ["O", 0.4827, 0.7769, 0.7306], ["La", 0.0033, 0.5906, 0.7863], ["O", 0.7304, 0.0483, 0.838], ["La", 0.8084, 0.6435, 0.7251], ["O", 0.9461, 0.3808, 0.8795], ["La", 0.4915, 0.0078, 0.8603], ["La", 0.3152, 0.2538, 0.8625], ["O", 0.0098, 0.0173, 0.6269], ["O", 0.9498, 0.337, 0.7828], ["O", 0.6694, 0.8341, 0.6274], ["Hf", 0.0979, 0.0642, 0.7293], ["O", 0.4964, 0.9719, 0.9647], ["O", 0.1141, 0.1005, 0.6847], ["O", 0.8327, 0.5393, 0.681], ["Hf", 0.9889, 0.486, 0.92], ["La", 0.5667, 0.4864, 0.7911], ["O", 0.3798, 0.1739, 0.9667], ["O", 0.4642, 0.9763, 0.8106], ["O", 0.1946, 0.5241, 0.9133], ["O", 0.2305, 0.816, 0.7705], ["O", 0.1771, 0.8539, 0.9637], ["La", 0.167, 0.3325, 0.7927], ["O", 0.4998, 0.5076, 0.9659], ["O", 0.6965, 0.0367, 0.9029], ["O", 0.674, 0.3451, 0.6273], ["La", 0.306, 0.0577, 0.7939], ["O", 0.1032, 0.0914, 0.8884], ["O", 0.1502, 0.2772, 0.7356], ["La", 0.5581, 0.2599, 0.7294], ["O", 0.8662, 0.9388, 0.7288], ["O", 0.1165, 0.6081, 0.7266], ["Hf", 0.2232, 0.8249, 0.7266], ["O", 0.8159, 0.4486, 0.7452], ["O", 0.1434, 0.3217, 0.8466], ["La", 0.713, 0.1846, 0.6611], ["O", 0.2607, 0.0198, 0.8462], ["O", 0.3544, 0.2973, 0.813], ["O", 0.2625, 0.5114, 0.6787], ["O", 0.6841, 0.9653, 0.7715], ["O", 0.0847, 0.0549, 0.7752], ["O", 0.9896, 0.0066, 0.9643], ["La", 0.6096, 0.1721, 0.9338], ["O", 0.3367, 0.6566, 0.9652], ["O", 0.8123, 0.1547, 0.9623], ["O", 0.0525, 0.84, 0.7159]]}, "structure_after_r2scan": {"lattice_angstrom": [[9.228, 5.328, 0.0], [-9.228, 5.328, 0.0], [0.0, 0.0, 46.332]], "sites_fractional": [["Si", 0.9994, 0.4983, 0.591], ["Si", 0.1633, 0.8321, 0.5941], ["Si", 0.9978, 0.9992, 0.5917], ["Si", 0.1667, 0.3339, 0.5813], ["Si", 0.3274, 0.6673, 0.5919], ["Si", 0.3333, 0.1715, 0.5916], ["Si", 0.5021, 0.4993, 0.5928], ["Si", 0.6657, 0.8312, 0.5922], ["Si", 0.4995, 0.0009, 0.5947], ["Si", 0.6681, 0.3337, 0.5916], ["Si", 0.8301, 0.6645, 0.5935], ["Si", 0.8359, 0.1631, 0.5915], ["C", 0.1637, 0.6674, 0.5779], ["C", 0.3321, 0.0008, 0.5799], ["C", 0.1648, 0.1654, 0.5768], ["C", 0.3351, 0.5018, 0.5783], ["C", 0.4982, 0.8335, 0.5793], ["C", 0.5009, 0.334, 0.5779], ["C", 0.6655, 0.6653, 0.5783], ["C", 0.8319, 0.9972, 0.5776], ["C", 0.6678, 0.1655, 0.5792], ["C", 0.8336, 0.5006, 0.5782], ["C", 0.9979, 0.832, 0.5793], ["C", 0.9988, 0.332, 0.5765], ["Si", 0.166, 0.668, 0.5375], ["Si", 0.3336, 0.9998, 0.5384], ["Si", 0.166, 0.1652, 0.5359], ["Si", 0.335, 0.5014, 0.5364], ["Si", 0.4996, 0.8342, 0.5381], ["Si", 0.501, 0.3336, 0.5375], ["Si", 0.667, 0.6662, 0.5378], ["Si", 0.8322, 0.9985, 0.5373], ["Si", 0.6661, 0.1655, 0.538], ["Si", 0.8335, 0.5011, 0.5376], ["Si", 0.9989, 0.8322, 0.5381], ["Si", 0.9987, 0.3329, 0.5358], ["C", 0.1667, 0.5, 0.5237], ["C", 0.3333, 0.8333, 0.5237], ["C", 0.1667, 1.0, 0.5237], ["C", 0.3333, 0.3333, 0.5237], ["C", 0.5, 0.6667, 0.5237], ["C", 0.5, 0.1667, 0.5237], ["C", 0.6667, 0.5, 0.5237], ["C", 0.8333, 0.8333, 0.5237], ["C", 0.6667, 1.0, 0.5237], ["C", 0.8333, 0.3333, 0.5237], ["C", 0.0, 0.6667, 0.5237], ["C", 0.0, 0.1667, 0.5237], ["Si", 0.1667, 0.5, 0.4828], ["Si", 0.3333, 0.8333, 0.4828], ["Si", 0.1667, 1.0, 0.4828], ["Si", 0.3333, 0.3333, 0.4828], ["Si", 0.5, 0.6667, 0.4828], ["Si", 0.5, 0.1667, 0.4828], ["Si", 0.6667, 0.5, 0.4828], ["Si", 0.8333, 0.8333, 0.4828], ["Si", 0.6667, 1.0, 0.4828], ["Si", 0.8333, 0.3333, 0.4828], ["Si", 0.0, 0.6667, 0.4828], ["Si", 0.0, 0.1667, 0.4828], ["C", 0.1667, 0.6667, 0.4692], ["C", 0.3333, 0.0, 0.4692], ["C", 0.1667, 0.1667, 0.4692], ["C", 0.3333, 0.5, 0.4692], ["C", 0.5, 0.8333, 0.4692], ["C", 0.5, 0.3333, 0.4692], ["C", 0.6667, 0.6667, 0.4692], ["C", 0.8333, 0.0, 0.4692], ["C", 0.6667, 0.1667, 0.4692], ["C", 0.8333, 0.5, 0.4692], ["C", 0.0, 0.8333, 0.4692], ["C", 0.0, 0.3333, 0.4692], ["Si", 0.1667, 0.6667, 0.4284], ["Si", 0.3333, 0.0, 0.4284], ["Si", 0.1667, 0.1667, 0.4284], ["Si", 0.3333, 0.5, 0.4284], ["Si", 0.5, 0.8333, 0.4284], ["Si", 0.5, 0.3333, 0.4284], ["Si", 0.6667, 0.6667, 0.4284], ["Si", 0.8333, 0.0, 0.4284], ["Si", 0.6667, 0.1667, 0.4284], ["Si", 0.8333, 0.5, 0.4284], ["Si", 0.0, 0.8333, 0.4284], ["Si", 0.0, 0.3333, 0.4284], ["C", 1.0, 0.5, 0.415], ["C", 0.1667, 0.8333, 0.415], ["C", 0.0, 0.0, 0.415], ["C", 0.1667, 0.3333, 0.415], ["C", 0.3333, 0.6667, 0.415], ["C", 0.3333, 0.1667, 0.415], ["C", 0.5, 0.5, 0.415], ["C", 0.6667, 0.8333, 0.415], ["C", 0.5, 1.0, 0.415], ["C", 0.6667, 0.3333, 0.415], ["C", 0.8333, 0.6667, 0.415], ["C", 0.8333, 0.1667, 0.415], ["Si", 1.0, 0.5, 0.3741], ["Si", 0.1667, 0.8333, 0.3741], ["Si", 0.0, 0.0, 0.3741], ["Si", 0.1667, 0.3333, 0.3741], ["Si", 0.3333, 0.6667, 0.3741], ["Si", 0.3333, 0.1667, 0.3741], ["Si", 0.5, 0.5, 0.3741], ["Si", 0.6667, 0.8333, 0.3741], ["Si", 0.5, 1.0, 0.3741], ["Si", 0.6667, 0.3333, 0.3741], ["Si", 0.8333, 0.6667, 0.3741], ["Si", 0.8333, 0.1667, 0.3741], ["C", 0.1667, 0.6667, 0.3605], ["C", 0.3333, 0.0, 0.3605], ["C", 0.1667, 0.1667, 0.3605], ["C", 0.3333, 0.5, 0.3605], ["C", 0.5, 0.8333, 0.3605], ["C", 0.5, 0.3333, 0.3605], ["C", 0.6667, 0.6667, 0.3605], ["C", 0.8333, 0.0, 0.3605], ["C", 0.6667, 0.1667, 0.3605], ["C", 0.8333, 0.5, 0.3605], ["C", 0.0, 0.8333, 0.3605], ["C", 0.0, 0.3333, 0.3605], ["H", 0.1667, 0.6667, 0.3374], ["H", 0.3333, 0.0, 0.3374], ["H", 0.1667, 0.1667, 0.3374], ["H", 0.3333, 0.5, 0.3374], ["H", 0.5, 0.8333, 0.3374], ["H", 0.5, 0.3333, 0.3374], ["H", 0.6667, 0.6667, 0.3374], ["H", 0.8333, 0.0, 0.3374], ["H", 0.6667, 0.1667, 0.3374], ["H", 0.8333, 0.5, 0.3374], ["H", 0.0, 0.8333, 0.3374], ["H", 0.0, 0.3333, 0.3374], ["Si", 0.0008, 0.5013, 0.9978], ["Si", 0.1676, 0.8374, 0.9988], ["Si", 0.0004, 0.9999, 0.9991], ["Si", 0.1702, 0.3312, 0.998], ["Si", 0.3317, 0.6614, 0.0001], ["Si", 0.3454, 0.1679, 0.0006], ["Si", 0.4978, 0.4984, 0.0009], ["Si", 0.6654, 0.8313, 0.0095], ["Si", 0.4985, 0.9958, 0.9998], ["Si", 0.6687, 0.3414, 0.9992], ["Si", 0.8348, 0.6722, 0.9989], ["Si", 0.829, 0.1671, 0.9972], ["C", 0.1671, 0.6678, 0.0123], ["C", 0.3352, 0.9977, 0.0142], ["C", 0.1702, 0.1653, 0.0123], ["C", 0.3315, 0.4974, 0.014], ["C", 0.4979, 0.8302, 0.0144], ["C", 0.5036, 0.3373, 0.0146], ["C", 0.6661, 0.6649, 0.0146], ["C", 0.833, 0.0016, 0.013], ["C", 0.665, 0.1681, 0.0122], ["C", 0.8371, 0.505, 0.0126], ["C", 0.0006, 0.8352, 0.0131], ["C", 0.0002, 0.3317, 0.011], ["Si", 0.166, 0.6664, 0.0535], ["Si", 0.3336, 0.9997, 0.0543], ["Si", 0.1678, 0.1663, 0.0535], ["Si", 0.3319, 0.4985, 0.0543], ["Si", 0.4985, 0.8326, 0.0555], ["Si", 0.5003, 0.3337, 0.0545], ["Si", 0.6665, 0.6653, 0.0555], ["Si", 0.8341, 0.0012, 0.0549], ["Si", 0.6663, 0.1677, 0.0534], ["Si", 0.8347, 0.5012, 0.0535], ["Si", 0.0009, 0.8335, 0.0538], ["Si", 0.9998, 0.3333, 0.0529], ["C", 0.1667, 0.5, 0.0678], ["C", 0.3333, 0.8333, 0.0678], ["C", 0.1667, 1.0, 0.0678], ["C", 0.3333, 0.3333, 0.0678], ["C", 0.5, 0.6667, 0.0678], ["C", 0.5, 0.1667, 0.0678], ["C", 0.6667, 0.5, 0.0678], ["C", 0.8333, 0.8333, 0.0678], ["C", 0.6667, 1.0, 0.0678], ["C", 0.8333, 0.3333, 0.0678], ["C", 0.0, 0.6667, 0.0678], ["C", 0.0, 0.1667, 0.0678], ["Si", 0.1667, 0.5, 0.1087], ["Si", 0.3333, 0.8333, 0.1087], ["Si", 0.1667, 1.0, 0.1087], ["Si", 0.3333, 0.3333, 0.1087], ["Si", 0.5, 0.6667, 0.1087], ["Si", 0.5, 0.1667, 0.1087], ["Si", 0.6667, 0.5, 0.1087], ["Si", 0.8333, 0.8333, 0.1087], ["Si", 0.6667, 1.0, 0.1087], ["Si", 0.8333, 0.3333, 0.1087], ["Si", 0.0, 0.6667, 0.1087], ["Si", 0.0, 0.1667, 0.1087], ["C", 0.1667, 0.6667, 0.1223], ["C", 0.3333, 0.0, 0.1223], ["C", 0.1667, 0.1667, 0.1223], ["C", 0.3333, 0.5, 0.1223], ["C", 0.5, 0.8333, 0.1223], ["C", 0.5, 0.3333, 0.1223], ["C", 0.6667, 0.6667, 0.1223], ["C", 0.8333, 0.0, 0.1223], ["C", 0.6667, 0.1667, 0.1223], ["C", 0.8333, 0.5, 0.1223], ["C", 0.0, 0.8333, 0.1223], ["C", 0.0, 0.3333, 0.1223], ["Si", 0.1667, 0.6667, 0.163], ["Si", 0.3333, 0.0, 0.163], ["Si", 0.1667, 0.1667, 0.163], ["Si", 0.3333, 0.5, 0.163], ["Si", 0.5, 0.8333, 0.163], ["Si", 0.5, 0.3333, 0.163], ["Si", 0.6667, 0.6667, 0.163], ["Si", 0.8333, 0.0, 0.163], ["Si", 0.6667, 0.1667, 0.163], ["Si", 0.8333, 0.5, 0.163], ["Si", 0.0, 0.8333, 0.163], ["Si", 0.0, 0.3333, 0.163], ["C", 1.0, 0.5, 0.1765], ["C", 0.1667, 0.8333, 0.1765], ["C", 0.0, 0.0, 0.1765], ["C", 0.1667, 0.3333, 0.1765], ["C", 0.3333, 0.6667, 0.1765], ["C", 0.3333, 0.1667, 0.1765], ["C", 0.5, 0.5, 0.1765], ["C", 0.6667, 0.8333, 0.1765], ["C", 0.5, 1.0, 0.1765], ["C", 0.6667, 0.3333, 0.1765], ["C", 0.8333, 0.6667, 0.1765], ["C", 0.8333, 0.1667, 0.1765], ["Si", 1.0, 0.5, 0.2174], ["Si", 0.1667, 0.8333, 0.2174], ["Si", 0.0, 0.0, 0.2174], ["Si", 0.1667, 0.3333, 0.2174], ["Si", 0.3333, 0.6667, 0.2174], ["Si", 0.3333, 0.1667, 0.2174], ["Si", 0.5, 0.5, 0.2174], ["Si", 0.6667, 0.8333, 0.2174], ["Si", 0.5, 1.0, 0.2174], ["Si", 0.6667, 0.3333, 0.2174], ["Si", 0.8333, 0.6667, 0.2174], ["Si", 0.8333, 0.1667, 0.2174], ["C", 0.1667, 0.6667, 0.231], ["C", 0.3333, 0.0, 0.231], ["C", 0.1667, 0.1667, 0.231], ["C", 0.3333, 0.5, 0.231], ["C", 0.5, 0.8333, 0.231], ["C", 0.5, 0.3333, 0.231], ["C", 0.6667, 0.6667, 0.231], ["C", 0.8333, 0.0, 0.231], ["C", 0.6667, 0.1667, 0.231], ["C", 0.8333, 0.5, 0.231], ["C", 0.0, 0.8333, 0.231], ["C", 0.0, 0.3333, 0.231], ["H", 0.1667, 0.6667, 0.2541], ["H", 0.3333, 0.0, 0.2541], ["H", 0.1667, 0.1667, 0.2541], ["H", 0.3333, 0.5, 0.2541], ["H", 0.5, 0.8333, 0.2541], ["H", 0.5, 0.3333, 0.2541], ["H", 0.6667, 0.6667, 0.2541], ["H", 0.8333, 0.0, 0.2541], ["H", 0.6667, 0.1667, 0.2541], ["H", 0.8333, 0.5, 0.2541], ["H", 0.0, 0.8333, 0.2541], ["H", 0.0, 0.3333, 0.2541], ["La", 0.3875, 0.5046, 0.7211], ["O", 0.5217, 0.2787, 0.6774], ["O", 0.5706, 0.4674, 0.7379], ["La", 0.7514, 0.9062, 0.9376], ["La", 0.8564, 0.8718, 0.6621], ["La", 0.2966, 0.0381, 0.6612], ["La", 0.6783, 0.549, 0.9278], ["O", 0.9999, 0.4744, 0.6253], ["O", 0.9572, 0.5794, 0.8387], ["O", 0.6774, 0.5382, 0.8701], ["O", 0.5328, 0.2227, 0.7775], ["O", 0.6054, 0.696, 0.8126], ["O", 0.3891, 0.0247, 0.9073], ["O", 0.7702, 0.4023, 0.909], ["O", 0.6977, 0.9511, 0.681], ["O", 0.3823, 0.5117, 0.7712], ["La", 0.4749, 0.746, 0.6621], ["Hf", 0.3502, 0.5018, 0.9356], ["O", 0.002, 0.5039, 0.9623], ["O", 0.5333, 0.6721, 0.9187], ["O", 0.705, 0.1409, 0.721], ["La", 0.8434, 0.8842, 0.7929], ["O", 0.8169, 0.6899, 0.9647], ["La", 0.1766, 0.5491, 0.8562], ["O", 0.2053, 0.5718, 0.8073], ["Hf", 0.6844, 0.9436, 0.7255], ["La", 0.0812, 0.6064, 0.6644], ["O", 0.3105, 0.6554, 0.6264], ["La", 0.1225, 0.2856, 0.6532], ["O", 0.862, 0.1703, 0.6261], ["La", 0.956, 0.3459, 0.7281], ["O", 0.3161, 0.1876, 0.6259], ["O", 0.0549, 0.6714, 0.9038], ["O", 0.8925, 0.8946, 0.8422], ["La", 0.7043, 0.1622, 0.7965], ["O", 0.4123, 0.7526, 0.8633], ["La", 0.2977, 0.802, 0.9308], ["O", 0.2907, 0.0542, 0.7308], ["O", 0.8176, 0.6564, 0.6291], ["La", 0.641, 0.7446, 0.8632], ["O", 0.3713, 0.3543, 0.9124], ["O", 0.84, 0.677, 0.777], ["Hf", 0.7915, 0.4373, 0.8637], ["O", 0.1923, 0.3333, 0.9627], ["La", 0.4332, 0.7513, 0.7871], ["La", 0.0346, 0.8504, 0.8708], ["Hf", 0.647, 0.4779, 0.6562], ["O", 0.1584, 0.8281, 0.6296], ["O", 0.3138, 0.8402, 0.6867], ["La", 0.9181, 0.1315, 0.8685], ["O", 0.9585, 0.3138, 0.6788], ["O", 0.6742, 0.3596, 0.9645], ["O", 0.5024, 0.0076, 0.6303], ["O", 0.6544, 0.2683, 0.8426], ["La", 0.2, 0.1158, 0.9359], ["O", 0.6434, 0.6349, 0.6822], ["O", 0.5034, 0.4985, 0.6279], ["O", 0.8306, 0.8212, 0.9023], ["O", 0.4901, 0.7643, 0.7279], ["La", 0.0058, 0.582, 0.7863], ["O", 0.7335, 0.037, 0.8368], ["La", 0.8198, 0.6272, 0.724], ["O", 0.9477, 0.3728, 0.8794], ["La", 0.4958, 0.9972, 0.8592], ["La", 0.3212, 0.2472, 0.862], ["O", 0.0092, 0.0147, 0.6266], ["O", 0.9539, 0.3267, 0.7824], ["O", 0.6708, 0.8306, 0.6273], ["Hf", 0.0979, 0.0644, 0.7281], ["O", 0.4947, 0.9667, 0.9649], ["O", 0.1181, 0.1081, 0.6836], ["O", 0.8225, 0.5051, 0.6803], ["Hf", 0.9899, 0.4804, 0.9196], ["La", 0.5719, 0.4745, 0.7897], ["O", 0.3783, 0.1701, 0.9664], ["O", 0.4647, 0.9656, 0.8094], ["O", 0.1976, 0.5243, 0.9131], ["O", 0.2274, 0.8041, 0.7681], ["O", 0.1727, 0.8531, 0.9638], ["La", 0.1721, 0.325, 0.792], ["O", 0.4999, 0.5067, 0.966], ["O", 0.7027, 0.0328, 0.9025], ["O", 0.6712, 0.3397, 0.6267], ["La", 0.3047, 0.0449, 0.7935], ["O", 0.1088, 0.0871, 0.8883], ["O", 0.151, 0.2754, 0.7348], ["La", 0.5568, 0.2472, 0.7282], ["O", 0.8708, 0.938, 0.7276], ["O", 0.0828, 0.6064, 0.7229], ["Hf", 0.2142, 0.8227, 0.7245], ["O", 0.8066, 0.426, 0.7477], ["O", 0.1484, 0.315, 0.8463], ["La", 0.7209, 0.1887, 0.6606], ["O", 0.2636, 0.0099, 0.8458], ["O", 0.3596, 0.2892, 0.8127], ["O", 0.2668, 0.5075, 0.6785], ["O", 0.6841, 0.9566, 0.7702], ["O", 0.0878, 0.0522, 0.774], ["O", 0.9872, 0.0054, 0.9641], ["La", 0.6141, 0.1658, 0.9339], ["O", 0.3395, 0.6563, 0.9651], ["O", 0.809, 0.1485, 0.9622], ["O", 0.0501, 0.8415, 0.7086]]}, "definitions": "The barrier for holes is the channel's valence edge less the insulator's, and that for electrons is the insulator's conduction edge less the channel's. By our own rule, the glass's valence edge passes over one filled level for every 20 anions, which in oxides usually puts it 0.2 to 0.7 eV under the highest, and with nitrogen can put it further. Its conduction edge passes over up to as many empty levels that are spread over fewer than ten atoms.", "run_times": ["r²SCAN and HSE06 on the channel's crystal (8 atoms): 8 s on 16 vCPUs (Intel Xeon).", "melt, quench and vibrations of the glass with PET-MAD, 6 runs (91 atoms): 1,328 to 1,493 s each on 4 vCPUs (AMD EPYC).", "r²SCAN relaxation of the glass in the DFT code, 6 runs (91 atoms): 168 to 348 s each on 16 vCPUs (AMD EPYC, Intel Xeon).", "levels of the glass in the DFT code, once with HSE06 and twice with dielectric-dependent PBE0, 6 runs (91 atoms): 283 to 843 s each on 16 vCPUs (AMD EPYC, Intel Xeon).", "melt and quench of the insulator on the channel with PET-MAD, 10 runs (271 atoms): 712 to 1,707 s each on 16 vCPUs (AMD EPYC, Intel Xeon).", "r²SCAN relaxation of the stack in the DFT code, 10 runs (367 atoms): 239 to 702 s each on 16 vCPUs (AMD EPYC, Intel Xeon)."]}